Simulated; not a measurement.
{"formula": "Ac2SnBr8", "space_group": "C2/m", "property": "effective masses", "method": {"name": "r²SCAN+rVV10 without spin–orbit coupling or phonons, as the bare bands' conductivity masses, averaged over each edge's carriers at 300 K", "program": "The DFT code and BoltzTraP2 26.3.1"}, "notes": ["A carrier's mass is the harmonic mean over directions.", "The distance to the next band is the least at one k-point, among the states within 0.1 eV of the edge.", "Spin–orbit coupling on its heavy atoms can change the masses markedly.", "Values are capped at 50 mₑ. A heavier mass is only rough, and the interpolation's noise can make it far too light.", "Coordinates of k are in the reciprocal axes of the conventional cell.", "The remaining notes are on the crystal's structure and ground state.", "The gap of a halide in r²SCAN+rVV10 is typically 25 to 35% too narrow, by our tests."], "caution": "Some of these results are doubtful; see the notes after them.", "structure": {"cell": {"a": 21.587, "b": 4.45, "c": 7.764, "beta": 89.84}, "sites": [["Ac", "4i", 0.3396, 0, 0.6761], ["Sn", "2a", 0, 0, 0], ["Br", "4i", 0.105, 0, 0.5412], ["Br", "4i", 0.139, 0, 0.0309], ["Br", "4i", 0.2667, 0, 0.3105], ["Br", "4i", 0.4847, 0, 0.7496]], "relaxed_in": "r²SCAN+rVV10", "starting_structure": "a calculated one from the Alexandria database"}, "values": {"electron_mass_mₑ": 1.2, "electron_masses_by_direction_mₑ": {"along b": 0.49, "at 5° from the normal to the ab plane": 3.1, "at 5° from a": 11}, "electron_mass_within_layers_mₑ": 0.91, "electron_density_of_states_mass_mₑ": 1.9, "effective_density_of_conduction_states_at_300_K_per_cm3": 6.5e+19, "conduction_bottom_at": "Γ", "distance_to_the_next_conduction_band_eV": 0.53, "hole_mass_mₑ": 7.5, "hole_masses_by_direction_mₑ": {"along b": 3.5, "at 20° from [101]": 9.7, "at 30° from [10−1]": "over 50"}, "hole_mass_within_layers_mₑ": 5.2, "hole_density_of_states_mass_mₑ": 11, "effective_density_of_valence_states_at_300_K_per_cm3": 8.5e+20, "valence_top_at": "zone-boundary point k = (0.5, 0.5, 0.5)", "distance_to_the_next_valence_band_eV": 0.84}, "ground_state": {"method": "r²SCAN+rVV10", "program": "dft", "energy_above_hull_meV_per_atom": 60, "magnetic_order": "none"}, "notes_on_the_results": {"notes": ["Holes, whose edge lies at the zone-boundary point k = (0.5, 0.5, 0.5): 3.52 mₑ along b, 9.66 at 20° from [101] and 85 at 30° from [10−1], with a harmonic mean of 7.52. Within the layers the mass runs from 3.52 mₑ along b to 9.70 at 16° from [101], with a harmonic mean of 5.17. Their density-of-states mass, with all bands and valleys, is 10.5 mₑ. At the edge's own wavevector, the next band lies 1.27 eV lower. Among the states within 0.1 eV of the edge, that vertical distance falls to about 0.84 eV."], "on_the_method": {"known_error": "We have no test on bands as narrow as its holes', whose masses depend strongly on the functional, and whose real carriers often hop as small polarons, while in our tests the electrons' masses of 12 semiconductors were 8% off HSE06's."}}, "run_times": {"this_property": ["r²SCAN+rVV10 single point with band energies, 6 runs (11 atoms, 30 k-points): from 7 s (bands at 35 k-points) to 63 s (bands at 256 k-points) on 16 vCPUs, summing to 3.6 min.", "r²SCAN+rVV10 single point with band energies (11 atoms, 30 k-points, bands at 1 k-point): 44 s on 4 vCPUs (Intel Xeon).", "BoltzTraP2, band interpolation and Boltzmann transport (11 atoms, 2 bands, 587 irreducible k-points): 14 s on 4 vCPUs (Intel Xeon).", "Together these used 61 vCPU-minutes."]}}